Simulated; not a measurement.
{"formula": "MnIr2", "space_group": "Pnma", "property": "relaxed structure and formation energy", "method": {"name": "r²SCAN", "program": "dft", "known_error": "On magnetic metals in our tests, it missed measured formation enthalpies by 0.08 eV per atom and volumes by 2% on average. Its competing phases and elements may have used any of our builds. Put on one zero, their energies agreed within 0.13 meV per atom in nine of ten, but about one magnetic run in fifty ended in another state."}, "notes": ["A learned potential took the relaxation's first steps, and DFT finished it. No distortion of lower symmetry was looked for, except any that an order of spins or orbitals brings, so the crystal may be unstable against one.", "The values with spin–orbit coupling rest on a further run, with no atom moved and the spins started along c. All the others leave it out.", "The hull is built from a list of measured and predicted phases of these elements, in the same method. Most of those were relaxed by a learned potential and then loosely by DFT, which in a few left the potential's cell as it was.", "In our tests the cohesive energies of 22 transition metals missed by 0.4 eV per atom on average, and a compound carries its elements' errors in proportion.", "The states at the Fermi level are averaged over about 0.1 eV.", "A label such as Ir1 counts that element's sites, in the structure's order.", "The formation energy is relative to antiferromagnetic δ-Mn (lower in r²SCAN than its usual form) and fcc Ir.", "Our list of phases has no other structure of this formula, so none was compared.", "A non-collinear magnetic order, of which none was calculated, may be lower.", "r²SCAN can give a metal moments that are too large, or that the real one lacks, and can choose the wrong order.", "r²SCAN's large moments on Mn made several metals' volumes over 5% too large in our tests."], "structure": {"cell": {"a": 4.737, "b": 4.341, "c": 8.071}, "sites": [["Mn", "4c", 0.1616, 0.25, 0.1649], ["Ir", "4c", 0.1649, 0.25, 0.834], ["Ir", "4c", 0.1616, 0.25, 0.4956]], "relaxed_in": "r²SCAN", "before_relaxation": {"source": "a calculated one from the Alexandria database", "space_group": "Pnma", "cell": {"a": 4.691, "b": 4.264, "c": 8.117}, "sites": [["Mn", "4c", 0.1683, 0.25, 0.1641], ["Ir", "4c", 0.1587, 0.25, 0.8282], ["Ir", "4c", 0.1708, 0.25, 0.4964]]}}, "values": {"formation_energy_eV_per_atom": -0.247, "energy_above_hull_meV_per_atom": 79, "cohesive_energy_eV_per_atom": 6.07, "band_gap_eV": 0.0, "states_at_fermi_level_per_eV_per_atom": 0.72, "unenhanced_sommerfeld_coefficient_mJ_per_K2_per_mol_of_atoms": 1.69, "density_g_per_cm3": 17.58, "volume_Å3_per_atom": 13.83, "magnetic_order": "antiferromagnetic", "kind_of_order_is_decided_in_this_method": true, "net_moment_μB_per_formula_unit": 0.0, "formation_energy_with_spin_orbit_eV_per_atom": -0.252, "band_gap_with_spin_orbit_eV": 0.0, "states_at_fermi_level_with_spin_orbit_per_eV_per_atom": 0.72, "dimensions_of_bonding": 3, "is_polar": false, "nearest_neighbours_Å": {"Ir–Ir": 2.66, "Mn–Ir": 2.66}, "neighbours": {"Mn": "10 Ir at 2.66 to 2.70 Å and 2 Mn at 2.74 Å [anticuboctahedron]", "Ir1": "7 Ir (2 at 2.66, 4 at 2.73 and 1 at 2.75 Å) and 5 Mn (2 at 2.66, 1 at 2.67 and 2 at 2.69 Å) [anticuboctahedron]", "Ir2": "7 Ir (4 at 2.66, 2 at 2.73 and 1 at 2.75 Å) and 5 Mn (1 at 2.67 and 4 at 2.70 Å) [anticuboctahedron]"}, "lowest_mixture_of_other_formulas": [{"formula": "MnIr", "space_group": "P4/mmm", "share_of_atoms": 0.556, "formation_energy_eV_per_atom": -0.471, "structure_is_by_analogy": true}, {"formula": "MnIr7", "space_group": "Fm-3m", "share_of_atoms": 0.444, "formation_energy_eV_per_atom": -0.144, "structure_is_from": "Alexandria"}], "energy_above_that_mixture_meV_per_atom": 79}, "run_times": {"relaxation_and_ground_state": ["The learned potential PET-OMat, first guess at the structure, which DFT may not use (12 atoms): 13 s on 4 vCPUs (Intel Xeon).", "r²SCAN single point (12 atoms, 72 k-points, spin-polarised): 32 s on 4 vCPUs (AMD EPYC).", "r²SCAN single point (12 atoms, 280 k-points, spin-polarised, light settings): 23 s on 16 vCPUs (AMD EPYC).", "r²SCAN relaxation, 3 runs (spin-polarised): from 21 s (12 atoms, 252 k-points, 6 steps) to 41 s (24 atoms, 120 k-points, 6 steps) on 16 vCPUs (AMD EPYC), summing to 87 s.", "r²SCAN single point, 17 runs (spin-polarised): from 8 s (12 atoms, 280 k-points, light settings) to 24 s (24 atoms, 144 k-points, light settings) on 16 vCPUs (AMD EPYC), summing to 4.7 min.", "r²SCAN single point with band energies (12 atoms, 540 k-points, bands at 366 k-points, spin-polarised): 40 s on 16 vCPUs (AMD EPYC).", "r²SCAN single point with density of states (12 atoms, 108 k-points, 864-point k-mesh for the density of states, spin-polarised): 22 s on 16 vCPUs (AMD EPYC).", "r²SCAN+SOC single point with density of states (12 atoms, 108 k-points, 864-point k-mesh for the density of states): 35 s on 16 vCPUs (AMD EPYC).", "Together these used 2.2 vCPU-hours."]}}